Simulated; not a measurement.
{"formula": "C6H4AgN5", "space_group": "P-1", "property": "orbital make-up of the electronic states", "method": {"name": "r²SCAN+rVV10, with Löwdin's projections of the states", "program": "our DFT code", "known_error": "In our tests on 61 crystals, our DFT code and VASP agreed within 0.05 eV on a centre and 1 point on a share nine times in ten, but another choice of orbitals often changes a share by 10 to 60% of itself, and typically moves a centre by 0.1 eV, or by 0.3 for an early metal's d and 0.7 for a metal's p."}, "notes": ["Our DFT code projects the states on free atoms' orbitals, made orthogonal by Löwdin's method, and our own script averages over energy, so counts and shares are approximate.", "A shell's centre is the mean energy of the middle 80% of its filled states, over all its element's atoms, and its marks are the means around their 10% and 90% points. Its count includes its share of the bonds, so a formally empty shell has one too.", "Energies are from the valence-band top, and states are counted down to −12 eV. A shell may have gaps between its marks, so its centre is a mean and needn't be a level. Weight in a distant band can pull a mark far out, and the centre too.", "The shares of the highest filled and the lowest empty state are means over any states that are degenerate with them. Those within 0.3 eV can differ, since a flatter band nearby can outweigh that state.", "The rest of the states lies in shells that aren't named, such as most elements' outer s, or in no orbital, as between the atoms. Most metals' empty p shells aren't projected on, so their neighbours' counts and shares take in part of that weight.", "The remaining notes are on the crystal's structure and ground state.", "The gap in r²SCAN+rVV10 is typically 20 to 30% too narrow, by our tests."], "caution": "Some of these results are doubtful; see the notes after them.", "structure": {"cell": {"a": 6.23, "b": 7.463, "c": 7.937, "alpha": 77.89, "beta": 77.11, "gamma": 67.68}, "sites": [["Ag", "2i", 0.2204, 0.1534, 0.4001], ["C", "2i", 0.008, 0.2815, 0.9505], ["C", "2i", 0.1168, 0.5667, 0.1659], ["C", "2i", 0.12, 0.8022, 0.8978], ["C", "2i", 0.2237, 0.4579, 0.6633], ["C", "2i", 0.2516, 0.2236, 0.9207], ["C", "2i", 0.3616, 0.3111, 0.7734], ["N", "2i", 0.0123, 0.478, 0.3046], ["N", "2i", 0.0296, 0.9153, 0.7568], ["N", "2i", 0.2118, 0.9505, 0.6499], ["N", "2i", 0.3501, 0.7689, 0.8798], ["N", "2i", 0.4024, 0.8628, 0.724], ["H", "2i", 0.3074, 0.5098, 0.1412], ["H", "2i", 0.301, 0.5317, 0.547], ["H", "2i", 0.3521, 0.1131, 1.013], ["H", "2i", 0.4483, 0.7342, 0.2543]], "relaxed_in": "r²SCAN+rVV10", "starting_structure": "a measured one from the Crystallography Open Database"}, "values": {"filled_shells": {"Ag 4d": {"electrons_per_atom": 9.9, "centre_eV": -1.68, "lower_mark_eV": -3.6, "upper_mark_eV": -0.4}, "C 2p": {"electrons_per_atom": 2.7, "centre_eV": -5.49, "lower_mark_eV": -10.2, "upper_mark_eV": -1.6}, "N 2p": {"electrons_per_atom": 3.3, "centre_eV": -4.45, "lower_mark_eV": -9.6, "upper_mark_eV": -1.1}, "H 1s": {"electrons_per_atom": 0.7, "centre_eV": -6.35, "lower_mark_eV": -10.1, "upper_mark_eV": -3.7}}, "shares_within_0.3_eV_of_the_valence_band_top_percent": {"Ag 4d": 53, "N 2p": 28, "C 2p": 7, "H 1s": 1, "the rest": 11}, "shares_within_0.3_eV_of_the_conduction_band_bottom_percent": {"C 2p": 64, "N 2p": 29, "Ag 4d": 1, "the rest": 6}, "shares_of_the_highest_filled_state_percent": {"Ag 4d": 47, "N 2p": 30, "C 2p": 12, "H 1s": 1, "the rest": 9}, "shares_of_the_lowest_empty_state_percent": {"C 2p": 62, "N 2p": 30, "Ag 4d": 1, "the rest": 7}}, "ground_state": {"method": "r²SCAN+rVV10", "program": "our DFT code", "energy_above_hull_meV_per_atom": 303, "magnetic_order": "none"}, "notes_on_the_results": {"notes": ["What a shell has below the lowest energy that is counted, as in the 2s bands of N, O and F, is left out, so its count can be short. That limit may run through a band here, so the marks and centres of C 2p and H 1s may depend on it.", "The remaining notes are on the crystal's structure and ground state.", "Its volume ends 7% smaller than in the measured structure from which it began. The calculation leaves out thermal and zero-point expansion."]}, "run_times": {"this_property": ["Our DFT code, r²SCAN+rVV10 single point with density of states (32 atoms, 80 k-points, 640-point k-mesh for the density of states): 80 s on 16 vCPUs (AMD EPYC)."]}}